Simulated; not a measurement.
{"formula": "POF3", "space_group": "P-3m1", "property": "refractive index and optical absorption", "method": {"name": "r²SCAN+rVV10 by independent particles, moved to HSE06's gap, without excitons, local fields, phonons or spin–orbit coupling", "program": "dft", "known_error": "In our tests on three crystals of molecules or rare-gas atoms the refractive index was 6 to 9% too high, partly because their relaxed cells are denser than the measured ones."}, "notes": ["The onsets rest on HSE06's gap, which is too narrow in such crystals, and leave out excitons, which lower a real edge and so take back much of that error, or reverse it. In our two tests, that gap lay 0.3 and 0.4 eV above the measured edge of absorption.", "The remaining notes are on the crystal's structure and ground state.", "In a crystal of molecules, the gap in r²SCAN+rVV10 was typically 35 to 45% narrower than by G₀W₀ in our tests."], "caution": "The crystal's structure or ground state is in some doubt; see the notes after the results.", "values": {"refractive_index_at_long_wavelengths": 1.4, "electronic_permittivity": 1.96, "refractive_index_at_589_nm": 1.41, "refractive_index_at_589_nm_by_polarisation": {"across c": 1.39, "along c": 1.44}, "birefringence_at_long_wavelengths": 0.052, "birefringence_at_589_nm": 0.053, "abbe_number": 100, "onset_of_direct_absorption_at_1_per_μm_eV": 8.19, "onset_above_band_gap_eV": 0.15, "onset_of_direct_absorption_at_10_per_μm_eV": 9.23, "direct_absorption_at_589_nm_per_μm": 0, "efficiency_of_an_ideal_solar_cell_0.5_μm_thick_by_direct_absorption_percent": 0.0}, "structure": {"cell": {"a": 5.224, "c": 5.894}, "sites": [["P", "2d", "1/3", "2/3", 0.1855], ["O", "2d", "1/3", "2/3", 0.9396], ["F", "6i", 0.1826, 0.8174, 0.3008]], "relaxed_in": "r²SCAN+rVV10", "starting_structure": "a calculated one from the Alexandria database"}, "ground_state": {"method": "r²SCAN+rVV10", "program": "dft", "energy_above_hull_meV_per_atom": 0, "magnetic_order": "none"}, "notes_on_the_results": {"notes": ["Every transition is moved up by 1.27 eV, which makes the least direct gap 8.17 eV, as in HSE06. The band gap in HSE06 is 8.04 eV, and without phonons nothing is absorbed between the two.", "The transition across r²SCAN+rVV10's least direct gap, at Γ, is allowed: its Kane energy 2|p|²/m is 2.14 eV, as a mean over polarisations (3.2 across c and 0.00 along c). That is summed over the 2 transitions within about 0.03 eV of the lowest.", "Some polarisation reaches 1 per μm at 8.18 eV, and at 10.38 eV all of them do, a spread of 2.20 eV. By axis, it is first reached at 8.18 eV across c and 10.38 eV along c.", "Up to 15 eV, the mean ε₂, smoothed by 0.1 eV, has peaks of 0.39 at 9.9 eV, 4.5 at 12.7 eV and 2.0 at 14.6 eV.", "The remaining notes are on the crystal's structure and ground state.", "Learned potentials relaxed some other structures of this formula and put them higher, and DFT didn't calculate them, so one may still be lower."]}, "run_times": {"this_property": ["HSE06 single point (10 atoms, 48 k-points): 6 s on 16 vCPUs (Intel Xeon).", "r²SCAN+rVV10 single point with independent-particle optics (10 atoms, 135 k-points, 67 bands, k·p interpolation between the k-points): 36 s on 4 vCPUs (Intel Xeon).", "r²SCAN+rVV10 single point with independent-particle optics (10 atoms, 135 k-points, 1 k-point for the optics, 23 empty bands): 14 s on 4 vCPUs (Intel Xeon).", "Together these used 4.9 vCPU-minutes."]}}